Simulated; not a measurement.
{"series": "HCl splitting across the bonds of borosilicate glass with four B to 15 Si", "what_changes": "the bond", "about": "These values are gathered from the members' own records, and the series may have further members that aren't given here. A pair of members is compared in the methods that have both. The methods disagree on it if two put it in opposite orders, each by more than any stated margin, and it's otherwise too close to tell if one is within that margin. Signs are counted likewise. A percentage is null where the mean size is within the margin. Agreement between methods doesn't show that they're right.", "quantities": [{"quantity": "the lowest top over the free gas, in eV", "methods_and_checks": ["Plane-wave PAW DFT in VASP 6.6.1, at Γ, in periodic amorphous cells with no surface, which a learned potential quenched or annealed and DFT relaxed. The learned potential PET-MAD searched the bonds, and r²SCAN+rVV10 repeated a few. The other methods are single points at its structures. A molecule H–Y splits across a bond M–X, to give M–Y and X–H. It reacts, with no second one to help it, and energies have no zero-point term. A top is a path's highest saddle, and its barrier counts from the lowest minimum found before it, inside the film. A lowest value is among the few bonds that DFT repeated, and a typical one is a mean over about three near the potential's median. Energies over the free gas include the strain of making room in a cell of fixed volume, which a surface would spare, and which can outweigh the bonds' own energies in a dense film or for a large molecule. At a metal, Y usually ends among several cations, of which M is only one and needn't be the nearest, so a film's different bonds can give much the same products. In a silicate X may have no second Si, so that the reaction there cuts no bridge between two Si. These reactions missed our thin check against measurements: the lowest energies of reaction were about 1.1 eV (530%) too low, the measured ones lay between our lowest and typical ones, and one of three orders was wrong. In small molecules all four functionals put such tops about 0.2 eV (15%) under CCSD(T)'s, so their agreement doesn't bound the error. A typical value is also unsure by about 0.2 eV (11 to 27%), from the choice of bonds. In films with a metal, a harder search moved values by up to 0.4 eV (about half their size), and a large molecule's typical ones by far more."], "members": [{"member": "B–O", "note": "M and X stay bonded.", "r²SCAN+rVV10": 0.42, "r²SCAN": 0.67, "rev-vdW-DF2": 0.45, "PBE0-D3(BJ)": 0.47}, {"member": "Si–O", "r²SCAN+rVV10": 0.75, "r²SCAN": 1.01, "rev-vdW-DF2": 0.7, "PBE0-D3(BJ)": 0.78}], "agreement": {"margin": 0.1, "all methods": {"on_each_member's_sign": {"agree": 2, "disagree": 0}, "on_each_pair's_order": {"agree": 1, "disagree": 0}}, "r²SCAN against r²SCAN+rVV10": {"on_each_member's_sign": {"agree": 2, "disagree": 0}, "on_each_pair's_order": {"agree": 1, "disagree": 0}, "mean_difference": 0.255, "mean_absolute_difference_as_percent_of_the_mean_size": 43.6, "mean_absolute_difference_in_changes_between_members_as_percent_of_their_mean_size": 3.0}, "rev-vdW-DF2 against r²SCAN+rVV10": {"on_each_member's_sign": {"agree": 2, "disagree": 0}, "on_each_pair's_order": {"agree": 1, "disagree": 0}, "mean_difference": -0.01, "mean_absolute_difference_as_percent_of_the_mean_size": 6.8, "mean_absolute_difference_in_changes_between_members_as_percent_of_their_mean_size": 24.2}, "PBE0-D3(BJ) against r²SCAN+rVV10": {"on_each_member's_sign": {"agree": 2, "disagree": 0}, "on_each_pair's_order": {"agree": 1, "disagree": 0}, "mean_difference": 0.04, "mean_absolute_difference_as_percent_of_the_mean_size": 6.8, "mean_absolute_difference_in_changes_between_members_as_percent_of_their_mean_size": 6.1}}}, {"quantity": "the barrier at the bond with the lowest top, in eV", "methods_and_checks": ["Plane-wave PAW DFT in VASP 6.6.1, at Γ, in periodic amorphous cells with no surface, which a learned potential quenched or annealed and DFT relaxed. The learned potential PET-MAD searched the bonds, and r²SCAN+rVV10 repeated a few. The other methods are single points at its structures. A molecule H–Y splits across a bond M–X, to give M–Y and X–H. It reacts, with no second one to help it, and energies have no zero-point term. A top is a path's highest saddle, and its barrier counts from the lowest minimum found before it, inside the film. A lowest value is among the few bonds that DFT repeated, and a typical one is a mean over about three near the potential's median. Energies over the free gas include the strain of making room in a cell of fixed volume, which a surface would spare, and which can outweigh the bonds' own energies in a dense film or for a large molecule. At a metal, Y usually ends among several cations, of which M is only one and needn't be the nearest, so a film's different bonds can give much the same products. In a silicate X may have no second Si, so that the reaction there cuts no bridge between two Si. These reactions missed our thin check against measurements: the lowest energies of reaction were about 1.1 eV (530%) too low, the measured ones lay between our lowest and typical ones, and one of three orders was wrong. In small molecules all four functionals put such tops about 0.2 eV (15%) under CCSD(T)'s, so their agreement doesn't bound the error. A typical value is also unsure by about 0.2 eV (11 to 27%), from the choice of bonds. In films with a metal, a harder search moved values by up to 0.4 eV (about half their size), and a large molecule's typical ones by far more."], "members": [{"member": "B–O", "note": "M and X stay bonded.", "r²SCAN+rVV10": 0.88, "r²SCAN": 0.91, "rev-vdW-DF2": 0.9, "PBE0-D3(BJ)": 0.94}, {"member": "Si–O", "r²SCAN+rVV10": 1.09, "r²SCAN": 1.09, "rev-vdW-DF2": 0.96, "PBE0-D3(BJ)": 1.07}], "agreement": {"margin": 0.1, "all methods": {"on_each_member's_sign": {"agree": 2, "disagree": 0}, "on_each_pair's_order": {"agree": 0, "disagree": 0, "too_close_to_tell": 1}}, "r²SCAN against r²SCAN+rVV10": {"on_each_member's_sign": {"agree": 2, "disagree": 0}, "on_each_pair's_order": {"agree": 1, "disagree": 0}, "mean_difference": 0.015, "mean_absolute_difference_as_percent_of_the_mean_size": 1.5, "mean_absolute_difference_in_changes_between_members_as_percent_of_their_mean_size": 14.3}, "rev-vdW-DF2 against r²SCAN+rVV10": {"on_each_member's_sign": {"agree": 2, "disagree": 0}, "on_each_pair's_order": {"agree": 0, "disagree": 0, "too_close_to_tell": 1}, "mean_difference": -0.055, "mean_absolute_difference_as_percent_of_the_mean_size": 7.6, "mean_absolute_difference_in_changes_between_members_as_percent_of_their_mean_size": 71.4}, "PBE0-D3(BJ) against r²SCAN+rVV10": {"on_each_member's_sign": {"agree": 2, "disagree": 0}, "on_each_pair's_order": {"agree": 1, "disagree": 0}, "mean_difference": 0.02, "mean_absolute_difference_as_percent_of_the_mean_size": 4.1, "mean_absolute_difference_in_changes_between_members_as_percent_of_their_mean_size": 38.1}}}, {"quantity": "the lowest energy of reaction, in eV", "methods_and_checks": ["Plane-wave PAW DFT in VASP 6.6.1, at Γ, in periodic amorphous cells with no surface, which a learned potential quenched or annealed and DFT relaxed. The learned potential PET-MAD searched the bonds, and r²SCAN+rVV10 repeated a few. The other methods are single points at its structures. A molecule H–Y splits across a bond M–X, to give M–Y and X–H. It reacts, with no second one to help it, and energies have no zero-point term. A top is a path's highest saddle, and its barrier counts from the lowest minimum found before it, inside the film. A lowest value is among the few bonds that DFT repeated, and a typical one is a mean over about three near the potential's median. Energies over the free gas include the strain of making room in a cell of fixed volume, which a surface would spare, and which can outweigh the bonds' own energies in a dense film or for a large molecule. At a metal, Y usually ends among several cations, of which M is only one and needn't be the nearest, so a film's different bonds can give much the same products. In a silicate X may have no second Si, so that the reaction there cuts no bridge between two Si. These reactions missed our thin check against measurements: the lowest energies of reaction were about 1.1 eV (530%) too low, the measured ones lay between our lowest and typical ones, and one of three orders was wrong. In small molecules all four functionals put such tops about 0.2 eV (15%) under CCSD(T)'s, so their agreement doesn't bound the error. A typical value is also unsure by about 0.2 eV (11 to 27%), from the choice of bonds. In films with a metal, a harder search moved values by up to 0.4 eV (about half their size), and a large molecule's typical ones by far more."], "members": [{"member": "B–O", "r²SCAN+rVV10": -0.41, "r²SCAN": -0.2, "rev-vdW-DF2": -0.43, "PBE0-D3(BJ)": -0.43}, {"member": "Si–O", "r²SCAN+rVV10": -0.38, "r²SCAN": -0.1, "rev-vdW-DF2": -0.2, "PBE0-D3(BJ)": -0.36}], "agreement": {"margin": 0.1, "all methods": {"on_each_member's_sign": {"agree": 1, "disagree": 0, "too_close_to_tell": 1}, "on_each_pair's_order": {"agree": 0, "disagree": 0, "too_close_to_tell": 1}}, "r²SCAN against r²SCAN+rVV10": {"on_each_member's_sign": {"agree": 1, "disagree": 0, "too_close_to_tell": 1}, "on_each_pair's_order": {"agree": 0, "disagree": 0, "too_close_to_tell": 1}, "mean_difference": 0.245, "mean_absolute_difference_as_percent_of_the_mean_size": 62.0, "mean_absolute_difference_in_changes_between_members_as_percent_of_their_mean_size": null}, "rev-vdW-DF2 against r²SCAN+rVV10": {"on_each_member's_sign": {"agree": 2, "disagree": 0}, "on_each_pair's_order": {"agree": 0, "disagree": 0, "too_close_to_tell": 1}, "mean_difference": 0.08, "mean_absolute_difference_as_percent_of_the_mean_size": 25.3, "mean_absolute_difference_in_changes_between_members_as_percent_of_their_mean_size": null}, "PBE0-D3(BJ) against r²SCAN+rVV10": {"on_each_member's_sign": {"agree": 2, "disagree": 0}, "on_each_pair's_order": {"agree": 0, "disagree": 0, "too_close_to_tell": 1}, "mean_difference": 0.0, "mean_absolute_difference_as_percent_of_the_mean_size": 5.1, "mean_absolute_difference_in_changes_between_members_as_percent_of_their_mean_size": null}}}, {"quantity": "a typical top over the free gas, in eV", "methods_and_checks": ["Plane-wave PAW DFT in VASP 6.6.1, at Γ, in periodic amorphous cells with no surface, which a learned potential quenched or annealed and DFT relaxed. The learned potential PET-MAD searched the bonds, and r²SCAN+rVV10 repeated a few. The other methods are single points at its structures. A molecule H–Y splits across a bond M–X, to give M–Y and X–H. It reacts, with no second one to help it, and energies have no zero-point term. A top is a path's highest saddle, and its barrier counts from the lowest minimum found before it, inside the film. A lowest value is among the few bonds that DFT repeated, and a typical one is a mean over about three near the potential's median. Energies over the free gas include the strain of making room in a cell of fixed volume, which a surface would spare, and which can outweigh the bonds' own energies in a dense film or for a large molecule. At a metal, Y usually ends among several cations, of which M is only one and needn't be the nearest, so a film's different bonds can give much the same products. In a silicate X may have no second Si, so that the reaction there cuts no bridge between two Si. These reactions missed our thin check against measurements: the lowest energies of reaction were about 1.1 eV (530%) too low, the measured ones lay between our lowest and typical ones, and one of three orders was wrong. In small molecules all four functionals put such tops about 0.2 eV (15%) under CCSD(T)'s, so their agreement doesn't bound the error. A typical value is also unsure by about 0.2 eV (11 to 27%), from the choice of bonds. In films with a metal, a harder search moved values by up to 0.4 eV (about half their size), and a large molecule's typical ones by far more."], "members": [{"member": "B–O", "note": "It's over 3 bonds. M and X stay bonded at 1 of them.", "r²SCAN+rVV10": 0.86, "r²SCAN": 1.14, "rev-vdW-DF2": 0.89, "PBE0-D3(BJ)": 0.96}, {"member": "Si–O", "note": "It's over 3 bonds.", "r²SCAN+rVV10": 1.51, "r²SCAN": 1.81, "rev-vdW-DF2": 1.49, "PBE0-D3(BJ)": 1.55}], "agreement": {"margin": 0.1, "all methods": {"on_each_member's_sign": {"agree": 2, "disagree": 0}, "on_each_pair's_order": {"agree": 1, "disagree": 0}}, "r²SCAN against r²SCAN+rVV10": {"on_each_member's_sign": {"agree": 2, "disagree": 0}, "on_each_pair's_order": {"agree": 1, "disagree": 0}, "mean_difference": 0.29, "mean_absolute_difference_as_percent_of_the_mean_size": 24.5, "mean_absolute_difference_in_changes_between_members_as_percent_of_their_mean_size": 3.1}, "rev-vdW-DF2 against r²SCAN+rVV10": {"on_each_member's_sign": {"agree": 2, "disagree": 0}, "on_each_pair's_order": {"agree": 1, "disagree": 0}, "mean_difference": 0.005, "mean_absolute_difference_as_percent_of_the_mean_size": 2.1, "mean_absolute_difference_in_changes_between_members_as_percent_of_their_mean_size": 7.7}, "PBE0-D3(BJ) against r²SCAN+rVV10": {"on_each_member's_sign": {"agree": 2, "disagree": 0}, "on_each_pair's_order": {"agree": 1, "disagree": 0}, "mean_difference": 0.07, "mean_absolute_difference_as_percent_of_the_mean_size": 5.9, "mean_absolute_difference_in_changes_between_members_as_percent_of_their_mean_size": 9.2}}}, {"quantity": "a typical barrier, in eV", "methods_and_checks": ["Plane-wave PAW DFT in VASP 6.6.1, at Γ, in periodic amorphous cells with no surface, which a learned potential quenched or annealed and DFT relaxed. The learned potential PET-MAD searched the bonds, and r²SCAN+rVV10 repeated a few. The other methods are single points at its structures. A molecule H–Y splits across a bond M–X, to give M–Y and X–H. It reacts, with no second one to help it, and energies have no zero-point term. A top is a path's highest saddle, and its barrier counts from the lowest minimum found before it, inside the film. A lowest value is among the few bonds that DFT repeated, and a typical one is a mean over about three near the potential's median. Energies over the free gas include the strain of making room in a cell of fixed volume, which a surface would spare, and which can outweigh the bonds' own energies in a dense film or for a large molecule. At a metal, Y usually ends among several cations, of which M is only one and needn't be the nearest, so a film's different bonds can give much the same products. In a silicate X may have no second Si, so that the reaction there cuts no bridge between two Si. These reactions missed our thin check against measurements: the lowest energies of reaction were about 1.1 eV (530%) too low, the measured ones lay between our lowest and typical ones, and one of three orders was wrong. In small molecules all four functionals put such tops about 0.2 eV (15%) under CCSD(T)'s, so their agreement doesn't bound the error. A typical value is also unsure by about 0.2 eV (11 to 27%), from the choice of bonds. In films with a metal, a harder search moved values by up to 0.4 eV (about half their size), and a large molecule's typical ones by far more."], "members": [{"member": "B–O", "note": "It's over 3 bonds. M and X stay bonded at 1 of them.", "r²SCAN+rVV10": 1.06, "r²SCAN": 1.08, "rev-vdW-DF2": 1.01, "PBE0-D3(BJ)": 1.08}, {"member": "Si–O", "note": "It's over 3 bonds.", "r²SCAN+rVV10": 1.6, "r²SCAN": 1.64, "rev-vdW-DF2": 1.53, "PBE0-D3(BJ)": 1.62}], "agreement": {"margin": 0.1, "all methods": {"on_each_member's_sign": {"agree": 2, "disagree": 0}, "on_each_pair's_order": {"agree": 1, "disagree": 0}}, "r²SCAN against r²SCAN+rVV10": {"on_each_member's_sign": {"agree": 2, "disagree": 0}, "on_each_pair's_order": {"agree": 1, "disagree": 0}, "mean_difference": 0.03, "mean_absolute_difference_as_percent_of_the_mean_size": 2.3, "mean_absolute_difference_in_changes_between_members_as_percent_of_their_mean_size": 3.7}, "rev-vdW-DF2 against r²SCAN+rVV10": {"on_each_member's_sign": {"agree": 2, "disagree": 0}, "on_each_pair's_order": {"agree": 1, "disagree": 0}, "mean_difference": -0.06, "mean_absolute_difference_as_percent_of_the_mean_size": 4.5, "mean_absolute_difference_in_changes_between_members_as_percent_of_their_mean_size": 3.7}, "PBE0-D3(BJ) against r²SCAN+rVV10": {"on_each_member's_sign": {"agree": 2, "disagree": 0}, "on_each_pair's_order": {"agree": 1, "disagree": 0}, "mean_difference": 0.02, "mean_absolute_difference_as_percent_of_the_mean_size": 1.5, "mean_absolute_difference_in_changes_between_members_as_percent_of_their_mean_size": 0.0}}}, {"quantity": "a typical energy of reaction, in eV", "methods_and_checks": ["Plane-wave PAW DFT in VASP 6.6.1, at Γ, in periodic amorphous cells with no surface, which a learned potential quenched or annealed and DFT relaxed. The learned potential PET-MAD searched the bonds, and r²SCAN+rVV10 repeated a few. The other methods are single points at its structures. A molecule H–Y splits across a bond M–X, to give M–Y and X–H. It reacts, with no second one to help it, and energies have no zero-point term. A top is a path's highest saddle, and its barrier counts from the lowest minimum found before it, inside the film. A lowest value is among the few bonds that DFT repeated, and a typical one is a mean over about three near the potential's median. Energies over the free gas include the strain of making room in a cell of fixed volume, which a surface would spare, and which can outweigh the bonds' own energies in a dense film or for a large molecule. At a metal, Y usually ends among several cations, of which M is only one and needn't be the nearest, so a film's different bonds can give much the same products. In a silicate X may have no second Si, so that the reaction there cuts no bridge between two Si. These reactions missed our thin check against measurements: the lowest energies of reaction were about 1.1 eV (530%) too low, the measured ones lay between our lowest and typical ones, and one of three orders was wrong. In small molecules all four functionals put such tops about 0.2 eV (15%) under CCSD(T)'s, so their agreement doesn't bound the error. A typical value is also unsure by about 0.2 eV (11 to 27%), from the choice of bonds. In films with a metal, a harder search moved values by up to 0.4 eV (about half their size), and a large molecule's typical ones by far more."], "members": [{"member": "B–O", "note": "It's over 3 bonds. M and X stay bonded at 1 of them.", "r²SCAN+rVV10": 0.52, "r²SCAN": 0.79, "rev-vdW-DF2": 0.6, "PBE0-D3(BJ)": 0.57}, {"member": "Si–O", "note": "It's over 3 bonds.", "r²SCAN+rVV10": 0.89, "r²SCAN": 1.19, "rev-vdW-DF2": 0.91, "PBE0-D3(BJ)": 0.94}], "agreement": {"margin": 0.1, "all methods": {"on_each_member's_sign": {"agree": 2, "disagree": 0}, "on_each_pair's_order": {"agree": 1, "disagree": 0}}, "r²SCAN against r²SCAN+rVV10": {"on_each_member's_sign": {"agree": 2, "disagree": 0}, "on_each_pair's_order": {"agree": 1, "disagree": 0}, "mean_difference": 0.285, "mean_absolute_difference_as_percent_of_the_mean_size": 40.4, "mean_absolute_difference_in_changes_between_members_as_percent_of_their_mean_size": 8.1}, "rev-vdW-DF2 against r²SCAN+rVV10": {"on_each_member's_sign": {"agree": 2, "disagree": 0}, "on_each_pair's_order": {"agree": 1, "disagree": 0}, "mean_difference": 0.05, "mean_absolute_difference_as_percent_of_the_mean_size": 7.1, "mean_absolute_difference_in_changes_between_members_as_percent_of_their_mean_size": 16.2}, "PBE0-D3(BJ) against r²SCAN+rVV10": {"on_each_member's_sign": {"agree": 2, "disagree": 0}, "on_each_pair's_order": {"agree": 1, "disagree": 0}, "mean_difference": 0.05, "mean_absolute_difference_as_percent_of_the_mean_size": 7.1, "mean_absolute_difference_in_changes_between_members_as_percent_of_their_mean_size": 0.0}}}]}